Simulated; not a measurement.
{"formula": "Bi5Ga2O12", "space_group": "C2/m", "property": "magnetic moments under pressure", "method": {"name": "r²SCAN, from cells of slightly less and more volume with the shape and atoms relaxed, at 0 K", "program": "dft", "known_error": "In our tests of r²SCAN on three strongly magnetic metals, the net moment's fall with pressure was within 12% of the measured one in two of them, but three times too small in YFe₂, and in 29 crystals whose d ln m/d ln V was 1 or more, another meta-GGA found no magnetic order in half, and typically differed by a factor of two in the rest."}, "notes": ["The values leave out spin–orbit coupling.", "The remaining notes are on the crystal's structure and ground state.", "Without a U, r²SCAN can turn an insulating oxide or halide with moments into a metal.", "r²SCAN can give a metal moments that are too large, or that the real one lacks, and can choose the wrong order."], "caution": "Some of these results are doubtful; see the notes after them.", "structure": {"cell": {"a": 12.502, "b": 6.081, "c": 7.065, "beta": 107.21}, "sites": [["Bi", "2a", 0, 0, 0], ["Bi", "4i", 0.3152, 0, 0.6605], ["Bi", "4i", 0.3177, 0, 0.1504], ["Ga", "4h", 0, 0.2355, 0.5], ["O", "4i", -0.0005, 0, 0.3105], ["O", "4i", 0.5002, 0, 0.6862], ["O", "8j", 0.1309, 0.235, 0.0679], ["O", "8j", 0.1636, 0.2719, 0.5862]], "relaxed_in": "r²SCAN", "starting_structure": "a calculated one from the Alexandria database"}, "values": {"log_moment_slope_with_log_volume": null, "hydrostatic_bulk_modulus_GPa": 130}, "ground_state": {"method": "r²SCAN", "program": "dft", "energy_above_hull_meV_per_atom": 61, "magnetic_order": "ferromagnetic", "kind_of_order_is_decided_in_this_method": false}, "notes_on_the_results": {"notes": ["With 2% less and more volume (steps of 0.02 in ln V), and the shape and atoms relaxed, in the same magnetic order, the pressure changes by +2.79 and −2.41 GPa, which is a bulk modulus of 130 GPa. Each 1% of volume changes a by 0.28%, b by 0.28% and c by 0.36%, and the angles too.", "The integral of the spin density's size, which is 0.06 μB per atom, changes by +0.34% when squeezed and by −1.08% when stretched. Those make no single slope, as where the spin state changes. The squeezed side alone gives a d ln m/d ln V of −0.17 and the stretched side −0.54, and neither counts as a result.", "The remaining notes are on the crystal's structure and ground state.", "The magnetic order is undecided, since no order with opposed spins was tried.", "By the formula's charges, its Bi has a partly filled s shell, so in the real crystal those ions may split into two valences, and have no moments. In our tests the lowest forms of BaBiO₃, SrBiO₃ and BiO₂ had two Bi sites and no moments."]}, "run_times": {"this_property": ["r²SCAN relaxation in a fixed cell, 9 runs (19 atoms, 336 k-points, spin-polarised): from 54 s (3 steps) to 2.1 min (7 steps) on 16 vCPUs (AMD EPYC), summing to 14 min."]}}